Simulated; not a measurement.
{"formula": "Sc3Bi2Se", "space_group": "Fddd", "property": "electric field gradients and quadrupole couplings", "method": {"name": "r²SCAN", "program": "dft", "known_error": "In our tests on 74 crystals, 83 quadrupole couplings of various elements lay typically 10% from the measured ones, and within 25% four times in five, though small ones can be far off."}, "notes": ["The gradients are for atoms at rest. Vzz is the tensor's principal value of largest size. A coupling is the size of eQVzz/h, for the isotope's tabulated quadrupole moment Q (Stone, IAEA, INDC(NDS)-0833, 2021, and for Bi arXiv:2503.19488). A site's number counts its element's sites in the structure's order. The gradients are calculated with harder PAW data than usual, which can change the gradients at elements other than Bi by about a tenth.", "Spin–orbit coupling is left out, which can move the gradients at and beside Bi. In our tests it moved some heavy elements' by next to nothing, and Bi's in Bi₂Se₃ by over half."], "caution": "Some of these results are doubtful; see the notes after them.", "structure": {"origin_choice": 2, "cell": {"a": 8.266, "b": 11.684, "c": 24.649}, "sites": [["Sc", "16e", 0.3572, 0.125, 0.125], ["Sc", "32h", 0.117, 0.369, 0.2115], ["Bi", "16g", 0.125, 0.125, 0.3769], ["Bi", "16g", 0.125, 0.125, 0.5439], ["Se", "16g", 0.125, 0.125, 0.0416]], "relaxed_in": "r²SCAN", "starting_structure": "a calculated one from the Alexandria database"}, "values": {"sites": {"Sc1": {"Vzz_1e21_V_per_m2": -1.27, "asymmetry": 0.16, "isotope": "45Sc", "quadrupole_coupling_size_MHz": 6.74, "highest_NQR_line_MHz": 1.44}, "Sc2": {"Vzz_1e21_V_per_m2": -1.29, "asymmetry": 0.26, "isotope": "45Sc", "quadrupole_coupling_size_MHz": 6.84, "highest_NQR_line_MHz": 1.46}, "Bi1": {"Vzz_1e21_V_per_m2": -3.88, "asymmetry": 0.19, "Vzz_axis": "towards a neighbouring Sc", "isotope": "209Bi", "quadrupole_coupling_size_MHz": 39.6, "highest_NQR_line_MHz": 6.58}, "Bi2": {"Vzz_1e21_V_per_m2": -3.0, "asymmetry": 0.7, "Vzz_axis": "along a", "isotope": "209Bi", "quadrupole_coupling_size_MHz": 30.6, "highest_NQR_line_MHz": 4.9}, "Se": {"Vzz_1e21_V_per_m2": -1.9, "asymmetry": 0.52}}}, "ground_state": {"method": "r²SCAN", "program": "dft", "energy_above_hull_meV_per_atom": 47, "magnetic_order": "none"}, "notes_on_the_results": {"notes": ["At Bi1, a coarser mesh of k-points changes the gradient by 8%.", "By Löwdin's projections, Bi1's p orbital along the axis of Vzz holds 1.36 electrons, and the two across it 1.35 each on average; Bi2's p orbital along the axis of Vzz holds 1.37 electrons, and the two across it 1.34 each on average. These counts move charge from anions to cations, so they compare only between sites with like neighbours, and to about 0.03 electron. In our tests an imbalance of under 0.2 electron followed the gradient poorly.", "At Sc1, Sc2 and Se, a coarser mesh of k-points may change the gradient by up to a quarter, or by 0.04 × 10²¹ V/m² where it is small."]}, "run_times": {"this_property": ["r²SCAN single point with electric field gradients, 2 runs (24 atoms, 800 eV cutoff): 57 s (144 k-points) and 1.9 min (320 k-points) on 16 vCPUs (AMD EPYC).", "r²SCAN single point (24 atoms, 144 k-points): 29 s on 16 vCPUs (AMD EPYC).", "Together these used 53 vCPU-minutes."]}}